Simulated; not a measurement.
{"fragment": "Br2", "formula": "Br2", "face": "tetragonal WSi₂(112)", "about": "Part of a network of reactions for the thermal atomic layer deposition of WSi2 on itself. The slab was cut from the crystal at rev-vdW-DF2's lattice (a = 3.226, c = 7.858 Å), and is 8.4 Å thick, with its lowest 57% of atoms held and Si outermost. In rev-vdW-DF2 it had the lowest surface energy of 19 endings of 9 low-index faces that aren't polar, each in its smallest cell, at chemical potentials midway between those of the film's equilibria with its two neighbouring solids. In rev-vdW-DF2's tests of this slab with Cl, CO and an adatom, a finer k-mesh than the energies' moved an energy of adsorption by up to 0.005 eV (0.3%), a wider cell (where the site was the same) by 0.04 eV (2.4%), and more held layers by 0.09 eV (5.5%), where the percentages are of those energies' mean size. Its outer atoms shift off their symmetric places, in patterns that lie within 0.02 eV a cell of one another. The film is taken to be this form of the crystal, though it may grow in another, or be amorphous.", "method": "Plane-wave PAW DFT. rev-vdW-DF2 made the structures and vibrations, from starts that learned potentials proposed, and r²SCAN+rVV10, optB88-vdW and RPBE are single points on those structures. optB88-vdW is close kin to rev-vdW-DF2, so their agreement shows little, and RPBE has no dispersion, so it binds large fragments too weakly. A star marks what is adsorbed. Each fragment is alone in its cell on a clean face, where a film that grows is crowded and rough. Energies are electronic, with no zero-point energy unless they say so. The slab is W24Si60, with its lowest 48 atoms held, in a cell of 1.24 nm² by 27.5 Å, with a dipole correction. Its k-mesh is 2×2 shifted for structures and 3×3 for energies, which are extrapolated from a Gaussian smearing of 0.2 eV. Each energy had a search for lower electronic states. rev-vdW-DF2's also tested for a magnet, and the other methods have spin only where it found one. Free molecules and solids were relaxed in rev-vdW-DF2 too, in cells and meshes of their own, and each method has one cutoff for them and the slab. Atoms count as bonded within 1.22 times the sum of their covalent radii plus 0.1 Å, and hollows of different stacking aren't told apart. Wavenumbers are with the slab held still, so by the reduced mass the stretch of a bond to one of its atoms is too low, by up to about half where that atom is much the lighter.", "search": "The learned potential PET-MAD relaxed 40 starts, which were made by docking it at random sites. It then tried 16 changes to the lowest. Another learned potential relaxed 48 more starts. DFT relaxed 5 of the proposed structures.", "known_errors": ["Against 9 binding energies of H, O and small molecules on Ru, Rh and Ir, derived from measurements, the mean absolute error was 0.33 eV (29% of the mean size) in rev-vdW-DF2, 0.49 (43%) in r²SCAN+rVV10, 0.33 (29%) in optB88-vdW and 0.29 (25%) in RPBE. In rev-vdW-DF2, all of them were too strong. RPBE's error is mostly that of NH₃ and two alkanes, which it binds too weakly or not at all. In rev-vdW-DF2, 7 differences between them of over 0.2 eV (0.61 on average) were 25% off, and 100% had the right sign. So rev-vdW-DF2 missed our pass mark (0.2 eV and 25%, with differences under 50% off and 85% right in sign). Trends between faces are barely tested. No measured case had a halogen, a precursor or a large ligand, or was on Mo or a compound.", "A random 75 early fragments were searched again, about three times as hard and from another seed. In rev-vdW-DF2 that found a state over 0.1 eV lower (3% of a mean formation energy) in 6 of them, by at most 0.8 eV. The larger ones among them had had about 50 to 65 starts on PET-MAD, where later ones have 112."], "first_starts_that_became_something_else_on_PET-MAD": {"2 Br*": 38}, "outcome": "No minimum was found in which it stays whole. In rev-vdW-DF2 the lowest of its starts relaxed to 2 Br*.", "run_times": ["a search for a fragment's poses with the learned potential PET-MAD (86 atoms): 230 s on 16 vCPUs (AMD EPYC).", "relaxations with a learned potential, and not DFT (86 atoms): 11 s on one shared H100.", "rev-vdW-DF2 relaxation of a slab, 6 runs (84 to 86 atoms): 26 to 280 s each on 16 vCPUs (AMD EPYC).", "rev-vdW-DF2 single point on a slab, with a search for lower electronic states, 2 runs (84 atoms): 15 to 298 s each on 16 vCPUs (AMD EPYC).", "r²SCAN+rVV10 single point on a slab, with a search for lower electronic states (84 atoms): 90 s on 16 vCPUs (AMD EPYC).", "optB88-vdW single point on a slab, with a search for lower electronic states (84 atoms): 30 s on 16 vCPUs (AMD EPYC).", "RPBE single point on a slab, with a search for lower electronic states (84 atoms): 39 s on 16 vCPUs (Intel Xeon)."]}